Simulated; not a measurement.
{"formula": "OsS2", "space_group": "Pa-3", "property": "relaxed structure and ground state", "method": {"name": "optB88-vdW", "program": "VASP 6.6.1", "in_general": "The crystal is relaxed with density functional theory in VASP, a plane-wave PAW code, using optB88-vdW, a nonlocal van der Waals functional, with spin. DFT starts from a learned potential's guess (PET-MAD or PET-OMat) where that lies near the starting structure, and from the starting structure too where the guess goes far. A few collinear magnetic orders are tried wherever a moment survives, and the relaxation keeps the starting symmetry unless such an order lowers it. All this is at 0 K, for perfectly ordered crystals, without zero-point energy, spin–orbit coupling or a Hubbard U. VASP gives the energies, forces and stresses, and our own optimiser moves the atoms and the cell, with the stress corrected for the finite cutoff."}, "structure": {"cell": {"a": 5.69}, "sites": [["Os", "4a", 0, 0, 0], ["S", "8c", 0.3826, 0.3826, 0.3826]], "relaxed_in": "optB88-vdW", "starting_structure": "a measured one from the Crystallography Open Database", "before_relaxation": {"space_group": "Pa-3", "cell": {"a": 5.619}, "sites": [["Os", "4a", 0, 0, 0], ["S", "8c", 0.3862, 0.3862, 0.3862]]}}, "values": {"volume_Å3_per_atom": 15.35, "density_g_per_cm3": 9.17, "formation_energy_eV_per_atom": -0.449, "band_gap_eV": 0.0, "magnetic_order": "none"}, "measured": ["Measured at an unlisted temperature: a = 5.619 Å (Stingl et al., Zeitschrift für Kristallographie, 1992; COD 9008419). The relaxed volume is 3.8% larger. In the measured cell, the relaxed fractional coordinates put every atom within 0.04 Å of its measured place."], "notes_on_the_results": {"notes": ["Relaxed OsS₂: space group Pa-3, 12 atoms in the primitive cell, 15.35 Å³ per atom, 9.17 g/cm³", "Neighbours: Os has 6 S at 2.37 Å [OsS₆ octahedron, angles 85 to 95°]. S has 1 S at 2.31 Å and 3 Os at 2.37 Å.", "Formation energy: −0.449 eV per atom, from hcp Os (space group P6_3/mmc) and orthorhombic S₈ (space group Fddd).", "Magnetism: no moments. No lower state came from starting with parallel spins.", "Band gap (optB88-vdW): none, as the valence and conduction bands overlap, by at least 0.18 eV. The density of states at the Fermi level, averaged over about 0.1 eV, is 0.04 per eV per atom."]}, "run_times": {"this_calculation": ["VASP, optB88-vdW single point, 4 runs (12 atoms): from 21 s (128 k-points, light settings) to 60 s (250 k-points) on 16 vCPUs, summing to 2.8 min.", "The learned potential PET-OMat, finite-difference Hessian to precondition DFT's relaxation (12 atoms): 13 s on 4 vCPUs (Intel Xeon).", "VASP, optB88-vdW relaxation (12 atoms, 108 k-points, 4 steps): 1.8 min on 16 vCPUs (Intel Xeon).", "VASP, optB88-vdW single point with band energies (12 atoms, 250 k-points, bands at 202 k-points): 3.4 min on 16 vCPUs (AMD EPYC).", "Together these used 2.1 vCPU-hours."]}}